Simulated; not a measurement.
{"formula": "Tl3Hg2USe6", "space_group": "C2/m", "property": "Bader charges", "method": {"name": "r²SCAN+rVV10, with Bader's analysis of the density", "program": "our DFT code", "known_error": "In our tests on over 100 crystals, our DFT code's and VASP's mean charges of an element differed by 0.01 e in the median, and by about 0.3 e at most, in perchlorates, where our DFT code's match a calculation with all the electrons."}, "notes": ["Sites are numbered by element in the order of the structure's list, and are given only where an element's atoms differ by 0.05 e or more.", "A Bader charge is not an oxidation state: in a salt it's usually smaller, and in an alloy it also counts how the atoms share the space.", "Our own script averages the atoms' charges, and gives any maximum of the density on a bond between two like atoms of a non-metal or metalloid to those atoms.", "The values leave out spin–orbit coupling.", "The remaining notes are on the crystal's structure and ground state.", "A partly filled 5f shell has several states in r²SCAN, and a calculation can end in one that is up to 0.1 eV per atom above the lowest, with another gap and another ranking of the magnetic orders.", "The ground state's moments on uranium are the spins alone, without the orbital moments that spin–orbit coupling brings. The real moments on uranium, and their order, may be quite different, or they may vanish.", "r²SCAN puts the filled 5f levels of uranium too high and the empty ones too low, so the real gap may be much wider than r²SCAN's.", "r²SCAN+rVV10 can choose the wrong magnetic order, or give one to a crystal that really has none."], "structure": {"cell": {"a": 6.835, "b": 13.11, "c": 7.86, "beta": 102.99}, "sites": [["Tl", "2a", 0, 0, 0], ["Tl", "4g", 0, 0.3215, 0], ["Hg", "4h", 0, 0.155, 0.5], ["U", "2d", 0, 0.5, 0.5], ["Se", "4i", 0.3071, 0, 0.761], ["Se", "8j", 0.2497, 0.3485, 0.6934]], "relaxed_in": "r²SCAN+rVV10", "starting_structure": "a calculated one from the Alexandria database"}, "values": {"mean_charges_e": {"Tl": 0.57, "Hg": 0.44, "U": 1.98, "Se": -0.76}, "charges_of_unlike_sites_e": {"Se1": -0.85, "Se2": -0.71}, "mean_basin_volumes_Å3": {"Tl": 30.1, "Hg": 24.7, "U": 20.0, "Se": 30.6}}, "ground_state": {"method": "r²SCAN+rVV10", "program": "our DFT code", "energy_above_hull_meV_per_atom": 18, "magnetic_order": "antiferromagnetic"}, "run_times": {"this_property": ["Our DFT code, r²SCAN+rVV10 single point with Bader charges (24 atoms, 54 k-points, spin-polarised): 1.9 min on 16 vCPUs (Intel Xeon)."]}}